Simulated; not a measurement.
{"formula": "CaRhAl4Si2", "space_group": "P4/mmm", "property": "electric field gradients and quadrupole couplings", "method": {"name": "r²SCAN", "program": "dft", "known_error": "In our tests on 74 crystals, 83 quadrupole couplings of various elements lay typically 10% from the measured ones, and within 25% four times in five, though small ones can be far off."}, "notes": ["The gradients are for atoms at rest. Vzz is the tensor's principal value of largest size. A coupling is the size of eQVzz/h, for the isotope's tabulated quadrupole moment Q (Stone, IAEA, INDC(NDS)-0833, 2021)."], "caution": "Some of these results are doubtful; see the notes after them.", "structure": {"cell": {"a": 4.122, "c": 8.369}, "sites": [["Ca", "1a", 0, 0, 0], ["Rh", "1b", 0, 0, 0.5], ["Al", "4i", 0, 0.5, 0.3314], ["Si", "2h", 0.5, 0.5, 0.1409]], "relaxed_in": "r²SCAN", "starting_structure": "a calculated one, made by putting other elements into a structure from the Materials Project or the Crystallography Open Database and relaxing it with the learned potential PET-OMat"}, "values": {"sites": {"Ca": {"Vzz_1e21_V_per_m2": 1.19, "asymmetry": 0.0, "isotope": "43Ca", "quadrupole_coupling_size_MHz": 1.17, "highest_NQR_line_MHz": 0.252}, "Rh": {"Vzz_1e21_V_per_m2": -4.42, "asymmetry": 0.0}, "Al": {"Vzz_1e21_V_per_m2": 2.33, "asymmetry": 0.92, "Vzz_axis": "at right angles to c", "isotope": "27Al", "quadrupole_coupling_size_MHz": 8.27, "highest_NQR_line_MHz": 2.22}, "Si": {"Vzz_1e21_V_per_m2": 1.24, "asymmetry": 0.0}}}, "ground_state": {"method": "r²SCAN", "program": "dft", "energy_above_hull_meV_per_atom": 0, "magnetic_order": "none"}, "notes_on_the_results": {"notes": ["By Löwdin's projections, Al's p orbital along the axis of Vzz holds 0.58 electrons, and the two across it 0.74 each on average. These counts move charge from anions to cations, so they compare only between sites with like neighbours, and to about 0.03 electron. In our tests an imbalance of under 0.2 electron followed the gradient poorly.", "At Ca, Rh and Si, a coarser mesh of k-points may change the gradient by up to a quarter, or by 0.04 × 10²¹ V/m² where it is small.", "Where the asymmetry is near 1, Vzz's sign and axis say little."]}, "run_times": {"this_property": ["r²SCAN single point with electric field gradients (8 atoms, 2,744 k-points): 8 s on 16 vCPUs (AMD EPYC).", "r²SCAN single point with electric field gradients (8 atoms, 1,280 k-points): 10 s on 4 vCPUs (AMD EPYC).", "r²SCAN single point (8 atoms, 576 k-points): 12 s on 4 vCPUs (AMD EPYC).", "Together these used 3.6 vCPU-minutes."]}}